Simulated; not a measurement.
{"formula": "NiPdPtAl", "space_group": "I-4m2", "property": "magnetic ground state among collinear orders", "method": {"name": "r²SCAN", "program": "dft", "known_error": "On metals of V to Ni other than oxides and halides in our tests, it told rightly whether a magnet has a net moment or is an antiferromagnet in 82 of 96, made strong magnets' net moments 14% too large on average, and gave moments to 13 of 22 that have no magnetic order. Its competing phases and elements may have used any of our builds. Put on one zero, their energies agreed within 0.13 meV per atom in nine of ten, but about one magnetic run in fifty ended in another state."}, "notes": ["The moments are spins alone, and a site's is that within a sphere whose radius is about 0.4 of its atom's shortest bond.", "The values with spin–orbit coupling rest on a further run, with no atom moved and the spins started along c. All the others leave it out.", "Moments that are too large can reverse the polarisation's sign, as they do in iron.", "In our tests r²SCAN made most magnetic metals' net moments too large, a few by over half. A weak moment can be several times too large, and even a large one may not be real."], "caution": "Some of these results are doubtful; see the notes after them.", "values": {"magnetic_order": "ferromagnetic", "kind_of_order_is_decided_in_this_method": false, "net_moment_μB_per_formula_unit": 0.57, "magnetisation_T": 0.12, "site_moments_μB": {"Ni": 0.59}, "spin_polarisation_at_fermi_level_percent": -40, "with_spin_orbit": {"sizes_of_spin_moments_μB": {"Ni": 0.56}, "net_spin_moment_μB_per_formula_unit": 0.55}, "without_it_on_the_same_k_points": {"sizes_of_spin_moments_μB": {"Ni": 0.59}, "net_spin_moment_μB_per_formula_unit": 0.57}, "list_of_orders": [{"order": "parallel spins", "energy_meV_per_magnetic_atom": 0}, {"order": "spins opposed in half of the Ni–Ni pairs at 4.24 Å and all at 5.99 Å", "energy_meV_per_magnetic_atom": 3.2}, {"order": "spins opposed in 7/12 of the Ni–Ni pairs at 4.24 Å and half at 5.99 Å", "energy_meV_per_magnetic_atom": 8.3}, {"order": "spins opposed in 2/3 of the Ni–Ni pairs at 4.24 Å and 1/3 at 5.99 Å (0.5 μB on Ni)", "energy_meV_per_magnetic_atom": 10.9}]}, "structure": {"cell": {"a": 4.337, "c": 5.739}, "sites": [["Ni", "2a", 0, 0, 0], ["Pd", "2c", 0, 0.5, 0.25], ["Pt", "2d", 0, 0.5, 0.75], ["Al", "2b", 0, 0, 0.5]], "relaxed_in": "r²SCAN", "starting_structure": "a calculated one from the Alexandria database"}, "ground_state": {"method": "r²SCAN", "program": "dft", "energy_above_hull_meV_per_atom": 66}, "notes_on_the_results": {"notes": ["By their coarse meshes of k-points, the list's energies can be several meV off.", "The polarisation is averaged over about 0.1 eV, and is negative since it favours the minority spin.", "The crystal's relaxation began in space group F-43m with 4 atoms in the primitive cell, and didn't keep that symmetry.", "The magnetic order is undecided, since the lowest states are too close to rank with confidence. One of them has opposed spins and no net moment, and the values are for another.", "This is the lowest state found from six collinear starts. The list's distances and energies, per Ni, are from rougher runs with fewer k-points, on the structure to which parallel spins first relaxed. With the two compared states relaxed and with the full k-points, the best other state (spins opposed in 7/12 of the pairs at 4.24 Å and half at 5.99 Å) lies 0.5 meV per Ni higher. The best other state turns over less often than the simplest orders do, as with two layers up and two down, or unevenly, as with one spin in four. Against parallel spins, the lowest of the simplest lies at +11.3 meV per Ni with the full k-points. The list leaves out further states, from +14.5 up.", "Parallel spins gain 12.3 meV per Ni by a distortion that changes the crystal's symmetry, to which an opposed order led, and the comparison allows for that."]}}